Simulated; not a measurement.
{"property": "migration barrier, by several methods", "host": "La2O3", "host_structure": "hexagonal", "defect": "interstitial F", "charge": -1, "unpaired_electrons": 0, "definition": "The highest point of the lowest path that was found on which the guest can travel without end in at least one direction, counted from the defect's lowest form (a form is a relaxed local minimum), at a fixed charge and spin. As for diffusion in equilibrium, the path needn't pass through that form, though a guest that starts there has to get out of it first. The guest may take a host atom's site while that atom stays beside it (within 3.3 Å for the lowest form, unless the path has a lower one, and about 4.7 Å on the way, or 0.3 Å more in the larger cell). It leaves out the energy to form the defect, and any trapping at others. That path is r²SCAN's, for travel within the (0 0 1) plane. A rough first look in r²SCAN tried the charges +1 and −1. This one was taken as the lowest of those over part of the gap. It needn't be the stable one at a given Fermi level.", "in_every_method": "The structures are r²SCAN's, in fixed supercells on the host's r²SCAN lattice, and the other methods' values are at those. A method shares the doubts of those that it builds on. There is no zero-point, thermal or spin–orbit term, and the two functionals have no added dispersion term. The values are for supercells with no spin polarisation, and a state with opposite moments on two parts of the defect can be lower. A charged cell has a uniform background, and no correction, which would nearly cancel in a barrier.", "check_against_measurements": "The only measured barriers of interstitials in oxides were of H, Li and He in TiO₂, SnO₂ and In₂O₃. The methods agreed far better with each other than with those. The search can miss a lower form or path, which no later method would mend, and a measured barrier can include trapping or be along a harder direction.", "methods": [{"method": "r²SCAN", "program": "dft", "how": "Plane-wave PAW DFT, on the host's r²SCAN lattice, with the supercell fixed and all atoms free. Forms were relaxed from many starts and joined by climbing-image elastic bands, in r²SCAN at 420 eV, in 90 sites with one mean-value k-point. The search then went on from its low forms and hops in 240 sites with the Γ point. In all it took 65 relaxations and 30 bands in r²SCAN. r²SCAN's barrier is from single points on the deciding structures, at 520 eV with one mean-value k-point. Those runs were made earlier, and aren't among the times below.", "known_error": "It missed 5 measured barriers in oxides by 0.42 eV on average (at worst 1.16 too low).", "barrier_eV": 1.23}, {"method": "HSE06", "program": "dft", "how": "r²SCAN's value, plus the change from r²SCAN to HSE06 in self-consistent single points, in 90 sites at 520 eV with one mean-value k-point.", "known_error": "It missed 5 measured barriers in oxides by 0.44 eV on average (at worst 1.17 too low).", "barrier_eV": 0.95}, {"method": "RPA+ on r²SCAN's orbitals", "program": "dft", "how": "r²SCAN's value, plus the change from r²SCAN to exact exchange with random-phase correlation and a local short-range correction, evaluated once on r²SCAN's orbitals. That is for the whole cell of 90 sites at 500 eV, without the cores' correlation, at the one k-point (½, ½, 0).", "known_error": "It missed 5 measured barriers in oxides by 0.47 eV on average (at worst 1.16 too low). Another k-point moved its change by up to 0.24 eV in a test with a small gap, and by 0.03 or less in four others.", "barrier_eV": 1.43, "each_run_with_its_scf": ["34.6 minutes on 32 vCPUs, with 26 GiB", "34.0 minutes on 32 vCPUs, with 26 GiB"]}, {"method": "RPA+ on HSE06's orbitals", "program": "dft", "how": "HSE06's value, plus the change from HSE06 to exact exchange with random-phase correlation and a local short-range correction, evaluated once on HSE06's orbitals. That is for the whole cell of 90 sites at 500 eV, without the cores' correlation, at the one k-point (½, ½, 0).", "known_error": "It missed 5 measured barriers in oxides by 0.47 eV on average (at worst 1.16 too low). Other k-points moved its change by up to 0.05 eV in five hops in Si and Ge.", "barrier_eV": 1.42, "each_run_with_its_scf": ["40.6 minutes on 32 vCPUs, with 43 GiB", "40.6 minutes on 32 vCPUs, with 42 GiB"]}, {"method": "CCSD(T) embedded in RPA+", "program": "dft", "how": "The value in RPA+ on HSE06's orbitals, plus the change when coupled cluster with singles, doubles and perturbative triples replaces it for a region around the defect, in the same cell and at the same k-point. It keeps about 8 to 11 virtual natural orbitals for each occupied one, with an MP2 correction for more. The rest of the crystal stays in RPA+.", "known_error": "It missed 5 measured barriers in oxides by 0.46 eV on average (at worst 1.13 too low). A larger region or more virtual orbitals moved it by up to 0.03 eV in five simple closed-shell hops.", "why_null": "It wasn't run, since a region of whole shells, with all the nearest neighbours of the atoms that change, would have over about 48 occupied orbitals, the limit that was set for these machines' memory.", "barrier_eV": null}], "structures": {"about": "r²SCAN's places in the smaller cell, in Å, of the atoms near the change, at the minimum and then at the saddle, where like atoms are paired by nearness. The saddle needn't lie beside the minimum, so the arrows needn't show a single hop, and an atom's periodic image may be nearer to the guest than the place that is shown.", "unit_cell_ang": [[3.936, 0.0, 0.0], [-1.968, 3.408, 0.0], [0.0, 0.0, 6.124]], "supercell_ang": [[-5.904, 10.225, 0.0], [-5.904, -10.225, 0.0], [0.0, 6.817, 12.248]], "atoms": ["F 0.00 0.00 0.00 → 0.98 1.70 0.01", "O 2.07 1.19 -0.94 → 2.06 1.08 -2.20", "O 0.00 2.39 0.95 → -0.10 2.32 2.22", "La 0.00 2.21 -1.50 → -0.03 2.29 -1.94", "La 1.92 1.11 1.50 → 1.99 1.12 1.96", "La 3.97 2.29 -1.56 → 3.96 2.27 -1.57", "La 0.00 4.58 1.57 → -0.01 4.57 1.59", "La -1.92 1.11 1.50 → -1.99 1.13 1.59", "La 1.92 -1.11 -1.50 → 1.97 -1.16 -1.58", "La 1.98 1.14 -4.55 → 2.00 1.12 -4.58", "La 0.00 2.28 4.56 → -0.03 2.29 4.59", "O 0.00 -2.39 -0.94 → 0.01 -2.26 -0.90", "O -2.07 1.19 -0.94 → -1.87 1.23 -0.82", "O 2.07 -1.20 0.95 → 2.00 -1.00 0.84", "O -2.07 -1.20 0.95 → -1.96 -1.12 0.92", "La -1.92 -1.11 -1.49 → -1.97 -1.10 -1.53", "La 0.00 -2.22 1.50 → 0.03 -2.25 1.55", "O -1.97 3.43 3.10 → -2.32 3.61 3.15", "O 3.96 0.00 -3.09 → 4.28 -0.20 -3.13", "O 0.00 0.00 -3.05 → -0.33 -0.13 -3.14", "O 0.00 0.00 3.06 → 0.05 -0.35 3.16", "O 1.99 3.43 -3.09 → 1.91 3.76 -3.14", "O 1.97 3.43 3.10 → 2.30 3.53 3.16", "O 0.00 4.54 -0.92 → -0.04 4.40 -0.82", "O 3.93 2.27 0.93 → 3.83 2.17 0.84"]}, "run_times": ["r²SCAN single point, in the DFT code, 2 runs (91 atoms): 17 to 18 s each on 16 vCPUs (AMD EPYC).", "HSE06 single point, in the DFT code, 2 runs (91 atoms): 73 to 79 s each on 16 vCPUs (AMD EPYC).", "RPA+ single point on r²SCAN's orbitals, in the DFT code, 2 runs (91 atoms): 2,041 to 2,080 s each on 32 vCPUs (AMD EPYC).", "RPA+ single point on HSE06's orbitals, in the DFT code, 2 runs (91 atoms): 2,440 to 2,441 s each on 32 vCPUs (AMD EPYC)."]}